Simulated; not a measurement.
{"material": "amorphous SiO₂/largely crystalline HfO₂ with an oxide layer of 75% P and 25% Nb", "family": "dipole layers between amorphous silica and largely crystalline hafnia", "design": {"dopant": "Nb", "codopant": "P", "share": 75}, "added_cations_1e14_per_cm2": {"Nb": 1.81, "P": 5.44}, "method": "Learned potentials made this structure. NEP89 quenched the two films, and PET-MAD relaxed them, and then, with every mass set to 25 u, melted the middle of the stack at 5000 K, held it at 3200 K for 4.5 ps, cooled it to 1400 K in 9 ps and then to 100 K, and relaxed it. r²SCAN at 500 eV (PAW, Γ point, dipole correction) then relaxed it for up to 12 steps, towards 0.12 eV/Å. Atoms tagged 0 stayed where the potentials put them, and those tagged 2 moved as one body. The undoped stacks' and crystalline oxides' values were calculated beforehand in the DFT code, with the same PAW files. A threshold shift is the vacuum step of a blank, which is the same stack with a layer of HfO₂, less this stack's. Each film's order is measured by the strongest Bragg peak of its outermost 12 cations, which is 1 in a perfect crystal. With only that many atoms, even a glass has a sizeable peak by chance. They are mostly atoms that are held during the melt, so either film can be less ordered nearer the layer. A cell counts only if a chain of bonds to oxygen joins the silica to the hafnia. By our own rule, a bond is within 1.25 times the sum of two covalent radii, or 3.1 Å for Ag, Cd, Hg, Tl, Pb, Bi and Po. This test wasn't applied to the blank's cells, or to those of the check against measurements. In trials with P alone, no chain of bonds joined the silica to the hafnia in 3 of 16 cells. The shift of such a cell is that of two separate faces with the oxide between them, and not of a bonded gate stack.", "check_against_measurements": "This method missed its check: for six elements, differences between mean shifts were 0.32 V off, where 0.25 was allowed and predicting no change gives 0.44. That supports a large change's direction, and not its size. The other quantities are unchecked. No measured shift was compared for Nb. No measured shift was compared for P.", "limits": "There is no silicon channel, gate metal or fixed charge, and the layer was put at the interface by hand. The potentials have no explicit long-range electrostatics. PET-MAD's energies favour large dipoles more than r²SCAN's do, so it probably exaggerates differences between layers. The slab's free faces can set its gap. The melt's height is fixed by an assumed volume for each oxide, which the added thickness mostly repeats.", "zero_of_the_shifts": "The blank only adds HfO₂ to HfO₂, which should shift nothing, yet its vacuum step lies 0.26 ± 0.05 V from that of the stack with no layer, for an unknown cause. So the zero of these shifts is unsure by about that much, and those from the blank were mostly more negative than the measured ones.", "threshold_shift_of_all_cells_V": {"mean": -0.595, "standard_error": 0.086, "cells": 114, "mean_from_the_stack_with_no_layer": -0.318}, "r2SCAN": {"vacuum_step_hafnia_less_silica_eV": -1.437, "slab_gap_eV": 2.731, "highest_filled_state_shares": {"Si": 0.0, "O": 0.95, "Hf": 0.01, "P": 0.04, "Nb": 0.0}, "lowest_empty_state_shares": {"Si": 0.0, "O": 0.32, "Hf": 0.08, "P": 0.0, "Nb": 0.6}, "threshold_shift_V": 0.586, "largest_force_left_eV_per_angstrom": 0.044, "dopants": {"Nb": {"effective_coordination_number": 4.85, "oxygen_bond_angstrom": 1.94, "share_of_its_oxygens_on_Si": 0.0, "share_of_its_oxygens_on_Hf": 0.82}, "P": {"effective_coordination_number": 3.91, "oxygen_bond_angstrom": 1.534, "share_of_its_oxygens_on_Si": 0.09, "share_of_its_oxygens_on_Hf": 0.74}}, "strongest_Bragg_peak_of_the_outermost": {"Hf": 1.0, "Si": 0.66}, "fewest_bonds_to_cut_to_part_the_films": 2, "Si_O_Si_bridges": 47, "oxygens_on_one_Si": 2, "O_O_bonds": 0}, "structure_from_the_learned_potentials": {"cell_angstrom": [10.5, 10.5, 30.0], "elements": "Si O Si O O O O O O Si O O O O Si Si O Si O Si O O O O Si O Si Si O O Si O O Si Si Si O O O Si O Si O O O Si Si Si Si O O O O O O O O O O O Si Si O O Si O O Si O O O O O O O Hf Hf O O Hf O O O Hf O O Hf O Hf O O Hf O Hf O O Hf Hf O O Hf O O Hf O O O O Hf Hf Hf O O O O O Hf O Hf O O O O O O O O Hf Hf O O O Hf Hf Hf O O O O O O Hf Hf O O P O O O Nb P O P O O O O P O O O O O O P O O O Nb P O O", "tags": "0001010000110101000111100111100111110110010100100001100100011101111000111121211111212121212121111122121121212222111221222221121112212212122212221111111111111111111111111111", "positions_angstrom": [[9.522, 5.212, 6.271], [1.116, 10.161, 7.481], [8.882, 2.516, 6.264], [1.548, 10.118, 11.452], [2.77, 6.05, 5.438], [7.958, 4.031, 12.26], [8.828, 3.955, 5.487], [6.67, 3.954, 8.837], [2.35, 8.626, 5.556], [1.227, 9.735, 5.892], [0.287, 8.045, 12.327], [7.241, 1.922, 13.105], [7.623, 1.512, 5.997], [4.44, 8.384, 9.809], [9.323, 7.994, 6.211], [3.344, 4.454, 9.02], [2.025, 3.406, 5.176], [4.542, 7.228, 8.722], [2.175, 1.933, 7.227], [2.805, 0.514, 10.97], [8.283, 0.996, 10.585], [0.747, 1.843, 9.381], [2.505, 2.058, 11.332], [5.944, 7.46, 7.903], [6.15, 8.318, 6.523], [4.134, 10.276, 11.549], [9.524, 7.182, 11.832], [10.286, 8.11, 9.246], [2.871, 0.395, 9.331], [8.635, 5.38, 7.638], [1.447, 2.0, 5.769], [7.36, 9.065, 10.182], [6.007, 2.046, 10.776], [7.026, 8.753, 11.762], [9.414, 4.308, 11.534], [1.325, 2.856, 10.549], [1.71, 0.561, 5.049], [4.249, 3.155, 9.298], [5.61, 8.033, 12.054], [3.375, 7.465, 6.007], [9.518, 6.581, 5.428], [7.055, 1.182, 11.664], [7.717, 8.217, 6.103], [4.227, 5.777, 9.391], [3.365, 7.484, 7.632], [2.111, 4.739, 6.152], [1.513, 8.511, 11.401], [8.258, 4.146, 8.614], [6.875, 0.624, 7.163], [3.033, 4.495, 7.448], [9.944, 7.774, 7.717], [6.815, 10.242, 12.334], [0.13, 3.248, 11.591], [5.924, 9.937, 6.615], [8.842, 2.826, 7.862], [9.875, 9.638, 9.616], [4.935, 7.755, 5.552], [0.576, 4.932, 6.651], [10.242, 9.147, 5.522], [1.293, 7.98, 9.849], [8.379, 10.203, 9.587], [5.762, 2.662, 9.279], [5.98, 1.523, 8.155], [9.393, 7.153, 10.21], [4.282, 8.65, 11.384], [9.008, 4.398, 9.995], [8.168, 7.83, 12.431], [1.67, 0.915, 8.379], [10.326, 1.927, 5.892], [8.086, 10.448, 8.008], [1.982, 4.213, 9.895], [2.936, 7.933, 11.926], [8.524, 6.359, 21.378], [1.048, 2.952, 18.867], [1.49, 4.753, 24.947], [6.408, 7.68, 16.435], [8.495, 6.198, 23.417], [5.548, 6.493, 15.219], [8.405, 8.746, 20.502], [1.222, 4.995, 19.715], [2.115, 1.243, 14.104], [1.283, 6.435, 21.124], [6.738, 2.362, 22.941], [3.7, 8.226, 21.011], [1.483, 2.31, 24.884], [7.029, 3.527, 19.229], [3.238, 3.605, 24.523], [5.174, 3.748, 20.915], [6.74, 3.612, 24.527], [3.22, 4.623, 19.692], [4.993, 10.004, 24.943], [3.258, 2.786, 20.888], [10.236, 7.605, 22.926], [5.169, 4.845, 19.129], [1.297, 9.124, 20.79], [10.359, 0.482, 19.666], [10.023, 7.618, 20.768], [9.639, 7.705, 17.231], [6.743, 10.332, 23.13], [8.495, 10.01, 24.941], [6.571, 2.277, 20.895], [3.243, 5.076, 23.131], [6.869, 6.089, 19.333], [6.85, 7.589, 20.817], [10.239, 10.331, 23.12], [1.416, 3.725, 21.261], [3.237, 2.355, 22.936], [5.117, 4.177, 17.236], [4.993, 0.947, 23.421], [10.242, 8.859, 24.509], [1.49, 0.944, 23.409], [10.231, 2.359, 22.93], [0.459, 1.208, 16.953], [8.028, 6.567, 16.981], [9.851, 6.324, 18.992], [8.491, 2.317, 24.893], [4.993, 6.195, 23.42], [1.806, 5.708, 17.84], [3.244, 8.858, 24.514], [6.753, 7.61, 22.935], [3.246, 7.604, 22.931], [3.244, 10.328, 23.123], [4.987, 4.756, 24.951], [3.183, 8.027, 19.105], [4.861, 6.578, 21.203], [1.492, 7.562, 24.879], [5.386, 9.029, 20.714], [9.795, 2.473, 16.046], [10.447, 2.226, 20.815], [8.502, 7.566, 24.892], [6.742, 5.083, 23.138], [3.55, 1.962, 19.093], [8.49, 0.951, 23.415], [1.492, 6.19, 23.413], [4.703, 4.686, 15.411], [4.985, 2.313, 24.897], [1.668, 1.273, 21.333], [4.998, 7.563, 24.89], [8.492, 4.76, 24.948], [10.241, 5.077, 23.127], [4.988, 1.22, 21.32], [6.748, 8.86, 24.519], [10.238, 3.606, 24.519], [1.493, 10.004, 24.934], [8.416, 0.826, 15.9], [2.335, 2.475, 14.866], [2.057, 10.301, 18.645], [2.821, 5.639, 15.542], [0.558, 6.813, 16.026], [8.439, 4.808, 18.787], [8.3, 9.816, 16.003], [9.609, 9.067, 15.656], [1.938, 6.376, 16.498], [3.423, 3.448, 14.361], [7.104, 9.195, 15.22], [0.125, 8.679, 18.77], [9.078, 3.872, 17.318], [7.514, 3.362, 13.598], [4.864, 8.947, 17.262], [4.778, 6.644, 17.851], [0.98, 3.227, 15.209], [2.937, 2.182, 16.359], [2.72, 7.784, 16.735], [9.84, 5.668, 12.266], [3.896, 7.901, 17.778], [8.699, 3.324, 14.523], [8.463, 1.574, 21.25], [6.279, 3.973, 14.193], [2.064, 1.67, 17.944], [0.861, 9.856, 19.495], [8.03, 9.194, 17.436], [9.589, 4.043, 20.043]]}, "structure_after_r2SCAN": {"cell_angstrom": [10.5, 10.5, 30.0], "elements": "Si O Si O O O O O O Si O O O O Si Si O Si O Si O O O O Si O Si Si O O Si O O Si Si Si O O O Si O Si O O O Si Si Si Si O O O O O O O O O O O Si Si O O Si O O Si O O O O O O O Hf Hf O O Hf O O O Hf O O Hf O Hf O O Hf O Hf O O Hf Hf O O Hf O O Hf O O O O Hf Hf Hf O O O O O Hf O Hf O O O O O O O O Hf Hf O O O Hf Hf Hf O O O O O O Hf Hf O O P O O O Nb P O P O O O O P O O O O O O P O O O Nb P O O", "tags": "0001010000110101000111100111100111110110010100100001100100011101111000111121211111212121212121111122121121212222111221222221121112212212122212221111111111111111111111111111", "positions_angstrom": [[9.522, 5.212, 6.271], [1.116, 10.161, 7.481], [8.882, 2.516, 6.264], [1.572, 10.109, 11.465], [2.77, 6.05, 5.438], [8.111, 3.96, 12.356], [8.828, 3.955, 5.487], [6.67, 3.954, 8.837], [2.35, 8.626, 5.556], [1.227, 9.735, 5.892], [0.28, 8.065, 12.313], [7.54, 1.788, 13.122], [7.623, 1.512, 5.997], [4.431, 8.379, 9.808], [9.323, 7.994, 6.211], [3.375, 4.443, 9.014], [2.025, 3.406, 5.176], [4.542, 7.228, 8.722], [2.175, 1.933, 7.227], [2.829, 0.5, 10.968], [8.33, 0.954, 10.577], [0.762, 1.845, 9.384], [2.525, 2.038, 11.347], [5.944, 7.46, 7.903], [6.15, 8.318, 6.523], [4.155, 10.257, 11.533], [9.537, 7.18, 11.811], [10.308, 8.098, 9.241], [2.874, 0.392, 9.329], [8.635, 5.38, 7.638], [1.447, 2.0, 5.769], [7.379, 9.032, 10.157], [6.089, 2.064, 10.808], [7.026, 8.728, 11.732], [9.482, 4.308, 11.521], [1.371, 2.851, 10.539], [1.71, 0.561, 5.049], [4.273, 3.142, 9.311], [5.618, 7.996, 12.031], [3.375, 7.465, 6.007], [9.518, 6.581, 5.428], [7.13, 1.157, 11.67], [7.717, 8.217, 6.103], [4.248, 5.771, 9.383], [3.365, 7.484, 7.632], [2.111, 4.739, 6.152], [1.528, 8.501, 11.405], [8.258, 4.146, 8.614], [6.875, 0.624, 7.163], [3.033, 4.495, 7.448], [9.944, 7.774, 7.717], [6.786, 10.216, 12.294], [0.19, 3.254, 11.575], [5.924, 9.937, 6.615], [8.842, 2.826, 7.862], [9.9, 9.626, 9.604], [4.935, 7.755, 5.552], [0.576, 4.932, 6.651], [10.242, 9.147, 5.522], [1.312, 7.97, 9.852], [8.398, 10.173, 9.573], [5.789, 2.652, 9.3], [5.98, 1.523, 8.155], [9.411, 7.139, 10.192], [4.287, 8.633, 11.386], [8.995, 4.386, 10.008], [8.171, 7.808, 12.403], [1.67, 0.915, 8.379], [10.326, 1.927, 5.892], [8.086, 10.448, 8.008], [2.018, 4.206, 9.89], [2.944, 7.919, 11.937], [9.431, 6.602, 21.424], [1.948, 3.161, 18.921], [2.396, 4.999, 24.983], [7.27, 7.637, 16.427], [9.401, 6.444, 23.452], [6.369, 6.38, 15.319], [9.296, 8.943, 20.474], [2.083, 5.201, 19.792], [3.078, 1.256, 14.271], [2.199, 6.681, 21.164], [7.644, 2.608, 22.977], [4.557, 8.404, 21.009], [2.389, 2.555, 24.92], [7.908, 3.743, 19.252], [4.145, 3.851, 24.559], [6.062, 3.941, 20.98], [7.646, 3.858, 24.563], [4.081, 4.812, 19.79], [5.899, 10.249, 24.979], [4.129, 2.976, 20.913], [11.143, 7.851, 22.962], [6.029, 5.082, 19.252], [2.27, 9.351, 20.774], [11.256, 0.667, 19.716], [10.916, 7.844, 20.806], [10.495, 7.838, 17.338], [7.649, 10.578, 23.166], [9.402, 10.256, 24.977], [7.465, 2.488, 20.925], [4.149, 5.322, 23.167], [7.781, 6.295, 19.382], [7.744, 7.804, 20.84], [11.146, 10.577, 23.156], [2.272, 3.931, 21.318], [4.144, 2.601, 22.971], [5.852, 4.333, 17.419], [5.899, 1.192, 23.457], [11.149, 9.104, 24.545], [2.397, 1.189, 23.444], [11.138, 2.605, 22.965], [1.303, 1.472, 16.972], [8.932, 6.582, 17.053], [10.733, 6.512, 19.044], [9.397, 2.563, 24.929], [5.899, 6.44, 23.456], [2.708, 5.941, 17.952], [4.15, 9.103, 24.549], [7.659, 7.856, 22.97], [4.153, 7.849, 22.967], [4.151, 10.574, 23.159], [5.893, 5.001, 24.987], [4.123, 8.338, 19.058], [5.742, 6.758, 21.183], [2.398, 7.808, 24.915], [6.245, 9.218, 20.788], [10.548, 2.538, 15.957], [11.321, 2.436, 20.841], [9.409, 7.812, 24.928], [7.648, 5.328, 23.174], [4.407, 2.154, 19.091], [9.397, 1.196, 23.451], [2.398, 6.435, 23.448], [5.361, 4.643, 15.56], [5.892, 2.558, 24.933], [2.565, 1.492, 21.363], [5.904, 7.808, 24.926], [9.398, 5.006, 24.984], [11.148, 5.322, 23.163], [5.892, 1.433, 21.352], [7.654, 9.106, 24.555], [11.144, 3.852, 24.555], [2.4, 10.249, 24.97], [9.201, 0.853, 15.96], [3.109, 2.626, 14.788], [2.907, 10.542, 18.579], [3.563, 5.702, 15.615], [1.404, 6.975, 16.123], [9.295, 4.97, 18.715], [9.126, 9.841, 16.029], [10.477, 9.167, 15.723], [2.785, 6.541, 16.575], [4.116, 3.62, 14.185], [7.987, 9.165, 15.214], [1.032, 8.875, 18.8], [9.915, 3.951, 17.256], [7.979, 3.157, 13.683], [5.782, 9.082, 17.117], [5.691, 6.854, 17.918], [1.662, 3.249, 14.965], [3.707, 2.698, 16.34], [3.635, 7.909, 16.707], [9.892, 5.678, 12.242], [4.811, 8.106, 17.74], [9.331, 3.067, 14.336], [9.362, 1.793, 21.298], [6.918, 3.714, 14.578], [2.933, 1.947, 17.928], [1.778, 10.071, 19.49], [8.841, 9.217, 17.463], [10.465, 4.226, 19.997]]}, "notes_on_the_results": {"note": "This is one small cell. Its step scatters from cell to cell by 0.6 to 1.2 V, depending on the layer, so only the mean of many is a prediction. A state's shares are as the DFT code divides it among the atoms, and another division would give other shares. In 30 of the 114 cells in the mean, cutting 3 bonds or fewer would part the two films. The other 84 have a mean shift of −0.62 ± 0.10 V."}, "run_times": ["melt and quench of 2 cells with the learned potential PET-MAD, 64 runs (172 atoms): 2,128 to 6,033 s each on 4 vCPUs (AMD EPYC, Intel Xeon).", "r²SCAN relaxation, 127 runs (172 atoms): 105 to 955 s each on 16 vCPUs (AMD EPYC, Intel Xeon).", "HSE06 single point, 3 runs (172 atoms): 422 to 523 s each on 16 vCPUs (AMD EPYC, Intel Xeon)."]}